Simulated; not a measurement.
{"formula": "Ni3Al", "space_group": "Pm-3m", "property": "relaxed structure and formation energy", "method": {"name": "r²SCAN", "program": "dft", "known_error": "On magnetic metals in our tests, it missed measured formation enthalpies by 0.08 eV per atom and volumes by 2% on average."}, "notes": ["A learned potential took the relaxation's first steps, and DFT finished it. No distortion of lower symmetry was looked for, except any that an order of spins or orbitals brings, so the crystal may be unstable against one.", "The hull is built from a list of measured and predicted phases of these elements, in the same method. Most of those were relaxed by a learned potential and then loosely by DFT, which in a few left the potential's cell as it was.", "In our tests the cohesive energies of 22 transition metals missed by 0.4 eV per atom on average, and a compound carries its elements' errors in proportion.", "The states at the Fermi level are averaged over about 0.1 eV.", "The formation energy is relative to ferromagnetic fcc Ni and fcc Al.", "r²SCAN can give a metal moments that are too large, or that the real one lacks, and can choose the wrong order."], "structure": {"cell": {"a": 3.526}, "sites": [["Ni", "3c", 0, 0.5, 0.5], ["Al", "1a", 0, 0, 0]], "relaxed_in": "r²SCAN", "before_relaxation": {"source": "a calculated one from the Materials Project", "space_group": "Pm-3m", "cell": {"a": 3.523}, "sites": [["Ni", "3c", 0, 0.5, 0.5], ["Al", "1a", 0, 0, 0]]}}, "values": {"formation_energy_eV_per_atom": -0.424, "energy_above_hull_meV_per_atom": 0, "cohesive_energy_eV_per_atom": 4.81, "band_gap_eV": 0.0, "states_at_fermi_level_per_eV_per_atom": 0.51, "unenhanced_sommerfeld_coefficient_mJ_per_K2_per_mol_of_atoms": 1.2, "density_g_per_cm3": 7.69, "volume_Å3_per_atom": 10.96, "magnetic_order": "ferromagnetic", "kind_of_order_is_decided_in_this_method": true, "net_moment_μB_per_formula_unit": 0.9, "dimensions_of_bonding": 3, "is_polar": false, "nearest_neighbours_Å": {"Ni–Al": 2.49, "Ni–Ni": 2.49}, "neighbours": {"Ni": "8 Ni at 2.49 Å and 4 Al at 2.49 Å [cuboctahedron]", "Al": "12 Ni at 2.49 Å [cuboctahedron]"}, "shortest_distances_of_other_pairs_Å": {"Al–Al": 3.53}, "lowest_mixture_of_other_formulas": [{"formula": "Ni5Al", "space_group": "Cmmm", "share_of_atoms": 0.5, "formation_energy_eV_per_atom": -0.266, "structure_is_from": "Alexandria"}, {"formula": "Ni2Al", "space_group": "Pmma", "share_of_atoms": 0.5, "formation_energy_eV_per_atom": -0.515, "structure_is_by_analogy": true}], "energy_above_that_mixture_meV_per_atom": -34}, "measured": ["The measured enthalpy of formation is −0.42 ± 0.017 eV per atom, at room temperature, by solution calorimetry, taken here to be of the form with space group Pm-3m (from the paper “Enthalpy of formation of intermetallic phases from Al–Ni and Al–Ni–Ti systems”).", "The measured magnetic order is ferromagnetic, at low temperature (quoted by Niklowitz et al., arXiv:cond-mat/0411451, 2004).", "The measured net moment is 0.225 μB per formula unit, at a low temperature (quoted by Niklowitz et al., arXiv:cond-mat/0411451, 2004).", "The measured Curie temperature is 41 K, on stoichiometric samples (Bernhoeft et al., Journal of Applied Physics, 1982).", "The measured spin-wave stiffness is 69.6 meV Å², at low temperatures, from the magnetisation's fall on warming, on a polycrystal (Semwal and Kaul, Physical Review B, 1999).", "The measured positron lifetime in the perfect crystal is 112 ps (quoted by Krawczyk et al., Materials, 2019).", "The measured bulk modulus is 171 GPa (quoted by Luan et al., Crystals, 2018).", "The measured isotropic Young's modulus is 203.1 GPa, at room temperature (quoted by Qin et al., Materials, 2019). In a magnet, the spins and their domains can soften a measured modulus.", "The measured isotropic Poisson's ratio is 0.305, at room temperature (quoted by Qin et al., Materials, 2019).", "The measured Debye temperature is 462 K, from the elastic constants, on a single crystal (quoted by Rinkevich et al., Forum Acusticum, 2005).", "The measured resistivity is 32.59 μΩ cm, at an unstated temperature (quoted by Wikipedia).", "The measured elastic constants are C₁₁ = 224.3 GPa, C₁₂ = 148.6 GPa and C₄₄ = 125.8 GPa, on a single crystal (quoted by Qin et al., Materials, 2019). In a magnet, the spins and their domains can soften a measured modulus.", "A measured enthalpy of formation is usually for about 298 K, and from the elements in their standard states. It includes zero-point motion and the heat that the compound and its elements take up from 0 K, which a calculated formation energy leaves out.", "A real order can be non-collinear, or repeat over a longer distance than any of the few arrangements that are calculated.", "A measured moment includes the orbital part, which a calculation without spin–orbit coupling leaves out.", "Measured: Sommerfeld coefficient 8.933 mJ/(K²·mol of atoms).", "Measured: Sommerfeld coefficient 6.5 mJ/(K²·mol of atoms) (Cu3Au type).", "Measured: Sommerfeld coefficient 8.93 mJ/(K²·mol of atoms) (Cu3Au type, zero field, fit with T^2 ln T spin-fluctuation term, heat capacity).", "Measured: band gap 0 eV (Cu3Au type, a metal, no gap).", "Measured: cohesive energy 4.62 eV per atom (L1_2).", "Measured: density 7.45 g/cm³.", "Measured: density 7.5 g/cm³.", "Measured: formation enthalpy -150.8 kJ/mol (298 K).", "Measured: formation enthalpy -37.6 kcal/mol (Cu3Au type).", "Measured: saturation moment per atom 0.0575 μB (L12)."], "notes_on_the_results": {"notes": ["Another structure of this formula, one from the Materials Project in space group P6_3/mmc, lies 20 meV per atom above the crystal.", "The relaxed crystal is itself among the listed phases, one from the Materials Project, and the Materials Project or the COD lists a sample in its space group."]}, "run_times": {"relaxation_and_ground_state": ["r²SCAN single point, 9 runs: from 3 s (4 atoms, 11×11×11 k-mesh, light settings) to 2.1 min (8 atoms, 512 k-points, spin-polarised, light settings) on 4 vCPUs, summing to 5.3 min.", "r²SCAN single point (16 atoms, 256 k-points, spin-polarised, light settings): 8 s on 16 vCPUs (Intel Xeon).", "r²SCAN relaxation, 2 runs (4 atoms, 4 steps): 14 s (864 k-points, spin-polarised) and 21 s (4,394 k-points) on 4 vCPUs (Intel Xeon).", "r²SCAN relaxation (4 atoms, 4,394 k-points, spin-polarised, 3 steps): 27 s on 16 vCPUs (Intel Xeon).", "r²SCAN single point with band energies (4 atoms, 4,394 k-points, bands at 176 k-points, spin-polarised): 41 s on 4 vCPUs (Intel Xeon).", "Together these used 35 vCPU-minutes."]}}